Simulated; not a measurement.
{"property": "formation energy and charge levels of a defect in a 2D semiconductor or insulator", "host": "monolayer PdSe₂ (pentagonal)", "formula": "PdSe2", "defect": "Sn on a site of Se", "symbol": "Sn_Se", "series": ["Atoms on a site of Se, in monolayer PdSe₂, with what is put in changing", "Monolayers with Sn on the site of an anion, with the host changing"], "method": "Plane-wave PAW DFT in our DFT code, on a free-standing monolayer that repeats only in its plane, with no symmetry and no vibrations. r²SCAN+rVV10 made 75 rough relaxations in a cell of 48 sites at one k-point, from different sites, remade bonds, random moves and net spins, and from the lowest neutral shapes among 120 relaxations in a learned potential. The search had no starts from the learned potential PET-MAD. In 3,051 other cases its starts gave a neutral form over 0.1 eV (4% of a typical gap) below the other first starts' in 1.0%, and such a form of another defect in 2.4%. That test covered only neutral states. r²SCAN+rVV10 relaxed the lowest few at each charge in the main cell of 72 sites at Γ, and HSE06, which has no dispersion here, relaxed the lowest few of those, and each charge's shape at the next. r²SCAN+rVV10 also tried HSE06's lowest. rev-vdW-DF2 relaxed only r²SCAN+rVV10's lowest, or failing that HSE06's. Each of these three functionals has its own lattice, which is held. Forces were brought under 0.025 eV/Å. The charges from −2 to +2 were tried. The screened hybrid is a single point on HSE06's structure. It is r²SCAN with a share of exact exchange that follows the sheet's calculated screening, from 7% at short range to 100% at long range. Spin–orbit coupling is only in the values that name it, which are single points with any moment along the normal. Each listed charge's lowest state in the main cell was tested by our DFT code's search for lower electronic states. A charged cell is corrected to a lone defect by our own form of the dielectric-slab correction (after Komsa and others, Phys. Rev. X 4, 031044), with r²SCAN+rVV10's static polarisabilities and the far atoms' potentials.", "lab_check_and_known_error": "This kind missed its lab check for levels, sites and ionisation energies, and passed it for the type of doping. The levels were measured by tunnelling in Mo and W dichalcogenides on substrates, while these sheets are free, and are themselves uncertain by 0.1 to 0.35 eV. With spin–orbit shifts added, HSE06's one-electron levels missed 21 measured depths by 0.30 eV on average (14% of the gap, against a mark of 10%), mostly by being shallower, and ordered 87% of clearly different pairs rightly. Its charge transition levels missed 12 by 0.29 eV (15%), the screened hybrid's by 0.27 (14%), and both ordered only 55% rightly. HSE06 had the measured type of doping in 24 of 26 cases, and the site, shape or spin in 10 of 14, some of them measured on thicker crystals, and two hosts' ionisation energies missed by 3% on average. Before doubtful measurements were set aside those were 25 of 29, 10 of 15 and, for three hosts, 6%. No formation energy was checked against a measurement. In r²SCAN+rVV10, and mostly in Mo and W dichalcogenides, a cell about twice as large moved formation energies and levels by 0.02 eV on average (under 1% of the mean energy or gap), though a shallow carrier's can move by 0.2. In that functional VASP repeated 49 formation energies to 0.02 eV on average (0.7% of their mean size), and 99 levels to under 0.01 eV (0.3% of the gap). In 59 cases from across this kind, a search with three times the starts found an HSE06 state that was over 0.1 eV lower (4% of a typical gap) at 10 of 195 charges, by up to 0.85 eV, though at none in a Mo or W dichalcogenide.", "definitions": "A defect counts as named while its guests stay near their sites and no other atom leaves its own by most of a bond. Other defects of the same atoms, such as swaps, weren't searched in full. Charge transition levels are thermodynamic, between the lowest shapes and spins found at each charge, and include the weakly screened energy of charging a sheet in vacuum. Of the band gaps, only the screened hybrid's and G₀W₀'s have that energy too, so a level just beyond another method's edge (a negative depth) can be inside a free sheet's gap. The screened hybrid's depths can be a few tenths of an eV too large, as its gap is mostly wider than G₀W₀'s and lacks spin–orbit coupling. A substrate or a dielectric would narrow the gap, and make donors and acceptors shallower. A carrier spreads over the cell if its mean weight on the outer half of the atoms is over 60% of that on all. A charge that is only such a carrier isn't counted, and a method that doesn't hold a charge has no value for its levels. A defect that is positive at mid-gap acts as a donor, and one that is negative as an acceptor, while a neutral one may still be a deep trap. There two charges are given where a level lies within 0.1 eV, and a neutral defect's spread carrier counts as given up. The screening length is 2π times the in-plane polarisability. One-electron levels are Kohn–Sham eigenvalues above that method's valence band, aligned by the far atoms with no charge correction. They're among the ten bands on either side of the last filled one, less those that spread over the cell. Without spin or spin–orbit coupling each holds two electrons. HSE06's solid reservoirs have r²SCAN+rVV10's cells, which are scaled to its own minimum unless they hold layers, chains or molecules. In a limit that is rich in one of the host's elements, the monolayer sets the other's, and no further compound is considered. A method in which the monolayer is unstable against its elements has no such limits. Heights count from the bent sheet, and nearest atoms are in Å from the defect's middle, with z along the normal. Moments are Hirshfeld's. A small v is a vacancy.", "notes": ["HSE06 suits metals poorly, so its formation energies that rest on metallic Pd are less sure, though the levels don't rest on that. In HSE06, r²SCAN+rVV10 and rev-vdW-DF2 that metal has a cohesion of about 3.0, 4.4 and 4.0 eV an atom.", "In HSE06 the level to the charge +2 lies well inside the valence band, and isn't listed.", "In HSE06 the level to the charge -2 lies well inside the conduction band, and isn't listed.", "In the screened hybrid the charge +1 is stable over less than 0.15 eV, which is within the method's error."], "host_values": {"lattice_constants_Å": {"HSE06": [5.681, 5.846], "r²SCAN+rVV10": [5.642, 5.846], "rev-vdW-DF2": [5.678, 5.882]}, "bonds_in_HSE06_Å": {"Se–Se": [2.37], "Pd–Se": [2.43, 2.44]}, "band_gap_eV": {"HSE06": 2.21, "screened hybrid": 2.8, "r²SCAN+rVV10": 1.61, "rev-vdW-DF2": 1.39, "r²SCAN+rVV10 with spin–orbit coupling": 1.6, "G₀W₀ from r²SCAN, on HSE06's structure": 2.54}, "valence_band_from_the_vacuum_eV": {"HSE06": -5.97, "screened hybrid": -6.3, "r²SCAN+rVV10": -5.61, "rev-vdW-DF2": -5.6, "r²SCAN+rVV10 with spin–orbit coupling": -5.61}, "static_screening_length_in_r²SCAN+rVV10_Å": 28.5, "formation_energy_eV_per_formula_unit": {"HSE06": -1.3, "r²SCAN+rVV10": -0.51, "rev-vdW-DF2": -0.38}}, "formation_energy_when_neutral_eV": {"caution": "Some of these results are doubtful; see the notes after them.", "from α-Sn and solid Se (P3_121)": {"HSE06": 0.88, "r²SCAN+rVV10": 0.86, "rev-vdW-DF2": 0.68}, "on the two limits": "They are lower bounds, since a guest's own compounds with the host's elements may form first, which can raise them by several eV.", "Se-rich, with Sn from α-Sn": {"HSE06": 0.88, "r²SCAN+rVV10": 0.86, "rev-vdW-DF2": 0.68}, "Pd-rich, with Sn from α-Sn": {"HSE06": 0.23, "r²SCAN+rVV10": 0.6, "rev-vdW-DF2": 0.49}, "notes_on_the_results": {"caution": ["The defect bends or strains the whole cell, so its energies depend on the cell's size, and a substrate would change them."]}}, "charge_with_the_Fermi_level_at_mid_gap": {"HSE06": "0", "screened hybrid": "0", "r²SCAN+rVV10": "0", "rev-vdW-DF2": "0"}, "charges_stable_within_the_gap": {"HSE06": [0, -1], "screened hybrid": [1, 0, -1]}, "charge_transition_levels": [{"transition": "(+1/0)", "from_the_vacuum_eV": {"HSE06": -6.19, "screened hybrid": -6.16}, "above_the_valence_band_eV": {"HSE06": -0.21, "screened hybrid": 0.14}, "below_the_conduction_band_eV": {"HSE06": 2.42, "screened hybrid": 2.66}}, {"transition": "(0/-1)", "from_the_vacuum_eV": {"HSE06": -4.1, "screened hybrid": -4.2, "r²SCAN+rVV10": -4.18, "rev-vdW-DF2": -4.27, "r²SCAN+rVV10 with spin–orbit coupling": -4.18}, "above_the_valence_band_eV": {"HSE06": 1.87, "screened hybrid": 2.1, "r²SCAN+rVV10": 1.43, "rev-vdW-DF2": 1.33, "r²SCAN+rVV10 with spin–orbit coupling": 1.43}, "below_the_conduction_band_eV": {"HSE06": 0.34, "screened hybrid": 0.71, "r²SCAN+rVV10": 0.18, "rev-vdW-DF2": 0.06, "r²SCAN+rVV10 with spin–orbit coupling": 0.18}}], "agreement_of_the_methods": "HSE06, r²SCAN+rVV10 and rev-vdW-DF2 agree on the sign of the formation energy from the elements, and span 0.20 eV, or 23% of the largest. HSE06, screened hybrid, r²SCAN+rVV10 and rev-vdW-DF2 agree on its charge at mid-gap. From the vacuum, the 2 functionals' (+1/0) levels span 0.03 eV, or 1% of HSE06's gap. From the vacuum, the 4 functionals' (0/-1) levels span 0.17 eV, or 8% of HSE06's gap.", "states": [{"charge": 1, "method": "HSE06", "net_spin_μB": 1, "structure": "One Sn lies 0.85 Å inwards and 0.07 Å sideways from a site of Se, with 1 Se at 2.49 Å and 2 Pd at 2.51 Å. The sheet bends by 0.5 Å across the cell.", "largest_moments_μB": ["Se 0.16", "Se 0.13", "Sn 0.09", "Se 0.07", "Pd 0.06", "Pd 0.06"], "Bader_charges_e": ["Sn +1.00"], "one_electron_levels_in_the_gap_eV": {"HSE06": ["1.75: up, empty, 39% on Se, 32% on Pd, 29% on Sn", "2.10: up, empty, 53% on Se, 41% on Pd, 5% on Sn", "2.15: up, empty, 56% on Se, 43% on Pd", "0.31: down, empty, 62% on Se, 30% on Pd, 8% on Sn", "1.78: down, empty, 39% on Se, 32% on Pd, 29% on Sn", "2.14: down, empty, 55% on Se, 42% on Pd", "2.17: down, empty, 56% on Se, 42% on Pd"]}, "charge_correction_eV": 0.66, "nearest_atoms": ["Sn 0.00 0.00 -0.50", "Se -1.46 1.61 -1.69", "Pd -0.66 -2.42 -0.41", "Pd 2.41 0.69 -0.29", "Se 1.57 -2.95 0.46", "Se 1.59 2.87 0.34", "Se -2.84 -1.63 -1.18", "Se 2.94 -1.61 -0.96", "Pd -3.42 0.67 -0.50", "Pd -0.61 3.62 -0.52"]}, {"charge": 0, "method": "HSE06", "net_spin_μB": 0, "structure": "One Sn lies 0.83 Å inwards from a site of Se, with 2 Pd at 2.49 Å and 1 Se at 2.51 Å. The sheet bends by 0.6 Å across the cell.", "Bader_charges_e": ["Sn +0.98"], "one_electron_levels_in_the_gap_eV": {"HSE06": ["0.10: filled, 67% on Se, 28% on Pd, 5% on Sn", "1.88: empty, 39% on Se, 33% on Pd, 28% on Sn"], "r²SCAN+rVV10 with spin–orbit coupling": ["1.24 (×2): empty"]}, "nearest_atoms": ["Sn 0.00 0.00 -0.57", "Pd -0.76 -2.37 -0.57", "Pd 2.36 0.79 -0.50", "Se -1.54 1.65 -1.68", "Se 1.47 -2.86 0.28", "Se 2.89 -1.51 -1.11", "Se 1.50 2.93 0.19", "Se -2.96 -1.56 -1.25", "Pd -3.52 0.73 -0.53"]}, {"charge": -1, "method": "HSE06", "net_spin_μB": 1, "structure": "One Sn lies on a site of Se, with 2 Pd at 2.56 Å and 1 Se at 2.60 Å. The sheet bends by 0.2 Å across the cell.", "largest_moments_μB": ["Sn 0.41", "Pd 0.13", "Pd 0.11"], "Bader_charges_e": ["Sn +0.74"], "one_electron_levels_in_the_gap_eV": {"HSE06": ["0.08: up, filled, 69% on Se, 30% on Pd", "0.29: up, filled, 60% on Se, 30% on Pd, 10% on Sn", "1.06: up, filled, 36% on Se, 34% on Sn, 30% on Pd", "0.10: down, filled, 69% on Se, 30% on Pd", "0.39: down, filled, 56% on Se, 31% on Pd, 13% on Sn", "1.95: down, empty, 38% on Se, 36% on Pd, 26% on Sn"], "r²SCAN+rVV10 with spin–orbit coupling": ["0.08 (×2): filled", "0.21: filled", "0.26: filled", "0.84: filled", "1.34: empty"]}, "charge_correction_eV": 0.65, "nearest_atoms": ["Sn 0.00 0.00 0.65", "Pd -0.66 -2.39 0.00", "Pd 2.36 0.75 -0.04", "Se -1.31 1.45 -1.07", "Se 1.56 2.93 0.59", "Se 1.58 -2.95 0.78", "Se 2.82 -1.53 -0.68", "Se -2.77 -1.53 -0.85", "Pd -3.46 0.70 -0.18"]}], "lowest_neutral_shapes_of_the_search": [{"method": "r²SCAN+rVV10, roughly, in the small cell", "above_the_lowest_eV": 0.0, "net_spin_μB": 0, "structure": "One Sn lies 0.70 Å inwards from a site of Se, with 2 Pd at 2.50 Å and 1 Se at 2.53 Å. The sheet bends by 0.4 Å across the cell."}, {"method": "r²SCAN+rVV10, roughly, in the small cell", "above_the_lowest_eV": 0.68, "net_spin_μB": 2, "structure": "One Sn lies 0.10 Å outwards and 0.29 Å sideways from a site of Se, with 1 Se at 2.58 Å and 3 Pd at 2.60, 2.66 and 3.33 Å. The sheet bends by 0.2 Å across the cell."}, {"method": "r²SCAN+rVV10, roughly, in the small cell", "above_the_lowest_eV": 0.73, "net_spin_μB": 0, "structure": "One Sn lies 0.56 Å outwards and 0.77 Å sideways from a site of Se, with 3 Pd at 2.62, 2.98 and 3.23 Å and 1 Se at 2.66 Å. The sheet bends by 0.2 Å across the cell."}], "run_times": ["r²SCAN+rVV10 single point in our DFT code (48 atoms): 26 s on 4 vCPUs (AMD EPYC).", "r²SCAN+rVV10 rough relaxations of the search, up to eight in turn, in our DFT code, 18 runs (48 atoms): 113 to 1,659 s each on 4 vCPUs (AMD EPYC 9755).", "relaxations with a learned potential, and not DFT (48 atoms): 3 s on one shared H100.", "r²SCAN+rVV10 single point in our DFT code, 5 runs (72 atoms): 30 to 149 s each on 16 vCPUs (AMD EPYC, AMD EPYC 9755, Intel Xeon 6975P-C, Intel Xeon Platinum 8488C).", "r²SCAN+rVV10 relaxation in our DFT code, 8 runs (72 atoms): 96 to 228 s each on 16 vCPUs (AMD EPYC 9755, Intel Xeon 6975P-C).", "HSE06 single point in our DFT code (72 atoms): 16 s on one H200.", "HSE06 relaxation in our DFT code, 8 runs (72 atoms): 14 to 34 s each on one H100.", "HSE06 search for a lower electronic state in our DFT code, 5 runs (72 atoms): 27 to 108 s each on one H100.", "screened hybrid single point in our DFT code (72 atoms): 26 s on one H200.", "screened hybrid single point with a search for a lower electronic state in our DFT code, 5 runs (72 atoms): 39 to 111 s each on one H100.", "rev-vdW-DF2 single point in our DFT code (72 atoms): 23 s on 16 vCPUs (AMD EPYC).", "rev-vdW-DF2 relaxation with a search for a lower electronic state in our DFT code, 5 runs (72 atoms): 76 to 328 s each on 16 vCPUs (AMD EPYC 9755, Intel Xeon 6975P-C).", "r²SCAN+rVV10 search for a lower electronic state in our DFT code, 3 runs (72 atoms): 270 to 362 s each on 16 vCPUs (AMD EPYC 9755, Intel Xeon 6975P-C).", "r²SCAN+rVV10 spin–orbit single point in our DFT code (72 atoms): 11 s on one H200.", "r²SCAN+rVV10 spin–orbit single point with a search for a lower electronic state in our DFT code, 3 runs (72 atoms): 22 to 33 s each on one H100."]}